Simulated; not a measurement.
{"formula": "C24H19NO5S", "space_group": "P1", "property": "orbital make-up of the electronic states", "method": {"name": "r²SCAN+rVV10, with Löwdin's projections of the states", "program": "our DFT code", "known_error": "In our tests on 61 crystals, our DFT code and VASP agreed within 0.05 eV on a centre and 1 point on a share nine times in ten, but another choice of orbitals often changes a share by 10 to 60% of itself, and typically moves a centre by 0.1 eV, or by 0.3 for an early metal's d and 0.7 for a metal's p."}, "notes": ["Our DFT code projects the states on free atoms' orbitals, made orthogonal by Löwdin's method, and our own script averages over energy, so counts and shares are approximate.", "A shell's centre is the mean energy of the middle 80% of its filled states, over all its element's atoms, and its marks are the means around their 10% and 90% points. Its count includes its share of the bonds, so a formally empty shell has one too.", "Energies are from the valence-band top, and states are counted down to −12 eV. A shell may have gaps between its marks, so its centre is a mean and needn't be a level. Weight in a distant band can pull a mark far out, and the centre too.", "The shares of the highest filled and the lowest empty state are means over any states that are degenerate with them. Those within 0.3 eV can differ, since a flatter band nearby can outweigh that state.", "The rest of the states lies in shells that aren't named, such as most elements' outer s, or in no orbital, as between the atoms.", "The remaining notes are on the crystal's structure and ground state.", "In a crystal of molecules, the gap in r²SCAN+rVV10 was typically 35 to 45% narrower than by G₀W₀ in our tests."], "caution": "Some of these results are doubtful; see the notes after them.", "values": {"filled_shells": {"C 2p": {"electrons_per_atom": 2.8, "centre_eV": -4.8, "lower_mark_eV": -9.4, "upper_mark_eV": -0.8}, "H 1s": {"electrons_per_atom": 0.7, "centre_eV": -5.73, "lower_mark_eV": -9.6, "upper_mark_eV": -2.8}, "O 2p": {"electrons_per_atom": 4.4, "centre_eV": -3.89, "lower_mark_eV": -8.2, "upper_mark_eV": -0.9}, "N 2p": {"electrons_per_atom": 2.3, "centre_eV": -7.45, "lower_mark_eV": -10.9, "upper_mark_eV": -3.6}, "S 3p": {"electrons_per_atom": 3.7, "centre_eV": -3.34, "lower_mark_eV": -7.3, "upper_mark_eV": -1.0}}, "shares_within_0.3_eV_of_the_valence_band_top_percent": {"O 2p": 45, "C 2p": 41, "N 2p": 6, "H 1s": 5, "the rest": 3}, "shares_within_0.3_eV_of_the_conduction_band_bottom_percent": {"C 2p": 75, "O 2p": 15, "S 3p": 5, "H 1s": 1, "the rest": 4}, "shares_of_the_highest_filled_state_percent": {"O 2p": 46, "C 2p": 41, "N 2p": 6, "H 1s": 5, "the rest": 3}, "shares_of_the_lowest_empty_state_percent": {"C 2p": 65, "O 2p": 20, "S 3p": 10, "H 1s": 1, "the rest": 4}}, "structure": {"cell": {"a": 5.606, "b": 8.32, "c": 10.769, "alpha": 82.67, "beta": 80.82, "gamma": 75.78}, "sites": [["C", "1a", 0, 0, 0], ["C", "1a", 0.0187, 0.5561, 0.0834], ["C", "1a", 0.0308, 0.9019, 0.7955], ["C", "1a", 0.25, 0.9215, 0.0073], ["C", "1a", 0.2777, 0.8218, 0.8024], ["C", "1a", 0.2939, 0.0551, 0.1934], ["C", "1a", 0.3248, 0.2534, 0.7833], ["C", "1a", 0.3738, 0.9363, 0.1124], ["C", "1a", 0.3857, 0.8291, 0.9083], ["C", "1a", 0.4232, 0.0663, 0.2979], ["C", "1a", 0.4209, 0.1991, 0.6663], ["C", "1a", 0.6196, 0.2698, 0.6091], ["C", "1a", 0.6629, 0.4721, 0.2746], ["C", "1a", 0.6724, 0.3771, 0.6835], ["C", "1a", 0.6759, 0.426, 0.1536], ["C", "1a", 0.7583, 0.9406, 0.4109], ["C", "1a", 0.8088, 0.6108, 0.4332], ["C", "1a", 0.8286, 0.5602, 0.301], ["C", "1a", 0.8468, 0.4838, 0.6548], ["C", "1a", 0.8531, 0.4687, 0.0574], ["C", "1a", 0.8924, 0.7661, 0.439], ["C", "1a", 0.8921, 0.9896, 0.8951], ["C", "1a", 0.9845, 0.4886, 0.52], ["C", "1a", 1.0077, 0.6005, 0.2047], ["H", "1a", 0.0535, 0.3662, 0.4849], ["H", "1a", 0.1364, 0.6702, 0.2234], ["H", "1a", 0.1539, 0.5928, 0.0086], ["H", "1a", 0.1271, 0.1528, 0.185], ["H", "1a", 0.1726, 0.2184, 0.8469], ["H", "1a", 0.3847, 0.7531, 0.7251], ["H", "1a", 0.3462, 0.1146, 0.6236], ["H", "1a", 0.548, 0.8461, 0.1231], ["H", "1a", 0.5778, 0.7649, 0.9138], ["H", "1a", 0.5201, 0.442, 0.3482], ["H", "1a", 0.5428, 0.3603, 0.134], ["H", "1a", 0.6162, 0.9807, 0.4899], ["H", "1a", 0.6161, 0.6241, 0.477], ["H", "1a", 0.7172, 0.2465, 0.5158], ["H", "1a", 0.6986, 0.0491, 0.8906], ["H", "1a", 0.8877, 1.0229, 0.3943], ["H", "1a", 0.8588, 0.4386, 0.9617], ["H", "1a", 0.8894, 0.0668, 0.0776], ["H", "1a", 0.9456, 0.8933, 0.714], ["O", "1a", 0.1937, 0.5587, 0.5154], ["O", "1a", 0.2404, 0.8247, 0.4986], ["O", "1a", 0.3492, 0.1698, 0.3741], ["O", "1a", 0.6388, 0.9495, 0.3017], ["O", "1a", 0.8714, 0.5761, 0.7291], ["N", "1a", 0.1045, 0.7359, 0.4819], ["S", "1a", 0.4727, 0.3904, 0.8236]], "relaxed_in": "r²SCAN+rVV10", "starting_structure": "a measured one from the Crystallography Open Database"}, "ground_state": {"method": "r²SCAN+rVV10", "program": "our DFT code", "energy_above_hull_meV_per_atom": 296, "magnetic_order": "none"}, "notes_on_the_results": {"notes": ["What a shell has below the lowest energy that is counted, as in the 2s bands of N, O and F, is left out, so its count can be short. That limit may run through a band here, so the marks and centres of N 2p may depend on it.", "The remaining notes are on the crystal's structure and ground state.", "Its volume ends 7% smaller than in the measured structure from which it began. The calculation leaves out thermal and zero-point expansion."]}, "run_times": {"this_property": ["Our DFT code, r²SCAN+rVV10 single point with density of states (50 atoms, 45 k-points, 462-point k-mesh for the density of states): 3.4 min on 16 vCPUs (AMD EPYC)."]}}